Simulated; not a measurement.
{"series": "Permittivity and gap: perovskite KMO₃, as a (001) film at +1% biaxial strain", "what_changes": "M", "about": "These values are gathered from the members' own records, and the series may have further members that aren't given here. A pair of members is compared in the methods that have both. The methods disagree on it if two put it in opposite orders, each by more than any stated margin, and it's otherwise too close to tell if one is within that margin. Signs are counted likewise. A percentage is null where the mean size is within the margin. Agreement between methods doesn't show that they're right.", "quantities": [{"quantity": "1000 over the static permittivity normal to the film", "methods_and_checks": [{"for": ["Nb"], "about": "DFT in VASP at 0 K, in small ordered cells, from structures that the learned potential PET-MAD proposed. Each functional has its own relaxations. A ferroelectric cell's permittivity is that of one frozen domain. So a dopant or strain that makes it more polar can lower it here, and yet raise it at room temperature, by bringing the Curie point nearer. No such permittivity has a check against measurements. Of the checks against measurements that bear on such cells, r²SCAN+rVV10 passed 2 and missed 3, as the members' records say."}, {"for": ["Ta"], "about": "DFT in VASP at 0 K, in small ordered cells, from structures that the learned potential PET-MAD proposed. Each functional has its own relaxations. A ferroelectric cell's permittivity is that of one frozen domain. So a dopant or strain that makes it more polar can lower it here, and yet raise it at room temperature, by bringing the Curie point nearer. No such permittivity has a check against measurements. Of the checks against measurements that bear on such cells, r²SCAN+rVV10 passed 2 and missed 3, as the members' records say. "}]}, {"quantity": "1000 over the mean static permittivity", "methods_and_checks": [{"for": ["Nb"], "about": "DFT in VASP at 0 K, in small ordered cells, from structures that the learned potential PET-MAD proposed. Each functional has its own relaxations. A ferroelectric cell's permittivity is that of one frozen domain. So a dopant or strain that makes it more polar can lower it here, and yet raise it at room temperature, by bringing the Curie point nearer. No such permittivity has a check against measurements. Of the checks against measurements that bear on such cells, r²SCAN+rVV10 passed 2 and missed 3, as the members' records say."}, {"for": ["Ta"], "about": "DFT in VASP at 0 K, in small ordered cells, from structures that the learned potential PET-MAD proposed. Each functional has its own relaxations. A ferroelectric cell's permittivity is that of one frozen domain. So a dopant or strain that makes it more polar can lower it here, and yet raise it at room temperature, by bringing the Curie point nearer. No such permittivity has a check against measurements. Of the checks against measurements that bear on such cells, r²SCAN+rVV10 passed 2 and missed 3, as the members' records say. "}]}, {"quantity": "the permittivity between fields of ±1 MV/cm normal to the film", "methods_and_checks": ["DFT in VASP at 0 K, in small ordered cells, from structures that the learned potential PET-MAD proposed. Each functional has its own relaxations. Of the checks against measurements that bear on such cells, r²SCAN+rVV10 passed none and missed 1, as the members' records say."]}, {"quantity": "the gap, in eV", "methods_and_checks": ["DFT in VASP at 0 K, in small ordered cells, from structures that the learned potential PET-MAD proposed. Each functional has its own relaxations, but for the hybrids and any G₀W₀, which are on the r²SCAN+rVV10 structures. Of the checks against measurements that bear on such cells, HSE06 passed 1 and missed none, as the members' records say."], "agreement": {"margin": 0.02, "all methods": {"on_each_pair's_order": {"agree": 1, "disagree": 0}}, "PBEsol against r²SCAN+rVV10": {"on_each_pair's_order": {"agree": 1, "disagree": 0}, "mean_difference": -0.46, "mean_absolute_difference_as_percent_of_the_mean_size": 17.9}, "LDA against r²SCAN+rVV10": {"on_each_pair's_order": {"agree": 1, "disagree": 0}, "mean_difference": -0.58, "mean_absolute_difference_as_percent_of_the_mean_size": 22.6}, "HSE06 against r²SCAN+rVV10": {"on_each_pair's_order": {"agree": 1, "disagree": 0}, "mean_difference": 0.955, "mean_absolute_difference_as_percent_of_the_mean_size": 37.2}, "dielectric-dependent hybrid against r²SCAN+rVV10": {"on_each_pair's_order": {"agree": 1, "disagree": 0}, "mean_difference": 1.16, "mean_absolute_difference_as_percent_of_the_mean_size": 45.1}}}]}